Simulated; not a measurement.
{"formula": "RbCuSbCl6", "space_group": "P1", "property": "effective masses", "method": {"name": "r²SCAN+rVV10 without spin–orbit coupling or phonons, as the bare bands' conductivity masses, averaged over each edge's carriers at 300 K", "program": "The DFT code and BoltzTraP2 26.3.1"}, "notes": ["A carrier's mass is the harmonic mean over directions.", "The distance to the next band is the least at one k-point, among the states within 0.1 eV of the edge.", "The moments are held in their order, which a real crystal may have lost at 300 K. Another order, even of nearly the same energy, can halve or double a heavy mass.", "Values are capped at 50 mₑ. A heavier mass is only rough, and the interpolation's noise can make it far too light.", "The remaining notes are on the crystal's structure and ground state.", "r²SCAN binds monovalent Cu in halides too weakly against divalent Cu and the metal, by 0.3 to 0.5 eV for each Cu atom in our tests against measurement. So it makes the real CuCl, CuBr and CuI unstable, and halides with less Cu too stable.", "Without a U, the gap in r²SCAN+rVV10 of a compound with moments on an open d shell can be several times too narrow.", "r²SCAN+rVV10 can choose the wrong magnetic order, or give one to a crystal that really has none."], "caution": "Some of these results are doubtful; see the notes after them.", "values": {"electron_mass_mₑ": "over 50", "electron_masses_by_direction_mₑ": {"at 10° from [111]": 41, "at 16° from [11−1]": 49, "at 5° from [1−10]": "over 50"}, "electron_density_of_states_mass_mₑ": 13, "effective_density_of_conduction_states_at_300_K_per_cm3": 1.2e+21, "distance_to_the_next_conduction_band_of_its_spin_eV": 2.27, "hole_mass_mₑ": 11, "hole_masses_by_direction_mₑ": {"at 7° from [111]": 7.1, "at 6° from [1−10]": 11, "at 6° from [11−1]": 20}, "hole_density_of_states_mass_mₑ": 8.8, "effective_density_of_valence_states_at_300_K_per_cm3": 6.6e+20, "distance_to_the_next_valence_band_of_its_spin_eV": 0.08}, "structure": {"cell": {"a": 6.516, "b": 7.234, "c": 5.8, "alpha": 91.01, "beta": 89.75, "gamma": 119.39}, "sites": [["Rb", "1a", 0, 0, 0], ["Cu", "1a", 0.6587, 0.3301, 0.6574], ["Sb", "1a", 0.3373, 0.6705, 0.6289], ["Cl", "1a", 0.0075, 0.7127, 0.4589], ["Cl", "1a", -0.0023, 0.4221, 0.8847], ["Cl", "1a", 0.4311, 0.9198, 0.9519], ["Cl", "1a", 0.3379, 0.2669, 0.4557], ["Cl", "1a", 0.5678, 0.521, 0.9182], ["Cl", "1a", 0.7123, 0.0817, 0.4586]], "relaxed_in": "r²SCAN+rVV10", "starting_structure": "a calculated one from the Alexandria database"}, "ground_state": {"method": "r²SCAN+rVV10", "program": "dft", "energy_above_hull_meV_per_atom": 56, "magnetic_order": "antiferromagnetic"}, "notes_on_the_results": {"notes": ["Electrons: 41.1 mₑ at 10° from [111], 49.2 at 16° from [11−1] and 140 at 5° from [1−10], with a harmonic mean of 58. Their density-of-states mass, with all bands and valleys, is 13.0 mₑ. At the edge's own wavevector, the next band of its spin lies 2.42 eV higher. Among the states within 0.1 eV of the edge, that vertical distance falls to about 2.27 eV.", "The gap of these bands, 1.23 eV, is well under HSE06's, 2.62, but HSE06 can overstate the gaps of such compounds, so either may be the nearer.", "The magnetic cell is twice as large as the crystal's primitive cell. That folds the bands, so the next band can be the same one, brought from another wavevector.", "The remaining notes are on the crystal's structure and ground state.", "The crystal's relaxation moved far from the starting structure."], "on_the_method": {"known_error": "We have no test on magnets or on bands as narrow as its electrons' and holes', whose masses depend strongly on the functional, and whose real carriers often hop as small polarons."}}, "run_times": {"this_property": ["r²SCAN+rVV10 single point with band energies, 6 runs (18 atoms, 96 k-points, spin-polarised): from 42 s (bands at 1 k-point) to 6.1 min (bands at 320 k-points) on 16 vCPUs (Intel Xeon), summing to 15 min.", "BoltzTraP2, band interpolation and Boltzmann transport (18 atoms, 10 bands, 330 irreducible k-points): 7 s on 4 vCPUs (AMD EPYC).", "Together these used 4.1 vCPU-hours."]}}